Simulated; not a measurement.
{"formula": "K2SrNp2O7", "space_group": "I4/mmm", "property": "altermagnetism and spin splitting", "method": {"name": "r²SCAN+U (U = 1 eV on Np)", "program": "dft", "known_error": "Its classing of a given order agreed with a second analysis for all 137 antiferromagnets in our tests, and r²SCAN overstated the largest splitting by 40% in the one metal that we set against photoemission (Yang et al., arXiv:2405.12575)."}, "notes": ["These values belong to the calculated collinear order, which may well not be the real one, and another order would have others.", "In the calculated order, spins are opposed in all of the Np–Np pairs at 4.23 Å and in none at 4.34 Å. The real crystal's pattern can be another.", "The remaining notes are on the crystal's structure and ground state.", "The moments on neptunium are the spins alone, without the orbital moment, which opposes the spin and is usually as large or larger. The real moments on neptunium, and their order, may be quite different, or they may vanish.", "With spin–orbit coupling a gap in r²SCAN+U is usually too narrow, so it needn't be nearer the real one than the gap without.", "r²SCAN+U can choose the wrong magnetic order, or give one to a crystal that really has none."], "caution": "Some of these results are doubtful; see the notes after them.", "values": {"is_altermagnet": true, "largest_spin_moment_within_a_sphere_μB": 1.73, "wave_type": "d", "mean_splitting_in_the_top_1_eV_of_filled_states_eV": 0.023, "mean_splitting_in_the_bottom_1_eV_of_empty_states_eV": 0.025, "largest_splitting_in_those_filled_states_eV": 0.086, "is_clearly_below_other_sorts_of_order": false, "best_other_order_less_best_altermagnet_meV_per_magnetic_atom": 0.0}, "structure": {"cell": {"a": 4.344, "c": 21.713}, "sites": [["K", "4e", 0, 0, 0.1906], ["Sr", "2a", 0, 0, 0], ["Np", "4e", 0, 0, 0.4025], ["O", "2b", 0, 0, 0.5], ["O", "4e", 0, 0, 0.3122], ["O", "8g", 0, 0.5, 0.0854]], "relaxed_in": "r²SCAN+U (U = 1 eV on Np)", "starting_structure": "a calculated one from the Alexandria database"}, "ground_state": {"method": "r²SCAN+U", "program": "dft", "energy_above_hull_meV_per_atom": 48, "magnetic_order": "antiferromagnetic"}, "notes_on_the_results": {"notes": ["It is an altermagnet, of d-wave type. No translation or inversion takes one spin's atoms to the other's, but a twofold rotation does. So the two spins' bands are split, with a sign that changes across two surfaces through Γ. Of the orders that were searched, the best that isn't an altermagnet lies within 0.5 meV per Np of it, which is too close to rank. That compares the best order of each sort on the structure and k-points of the search's rougher runs, and so leaves out what each gains by relaxing. The two oppose about the same shares of the near pairs of spins, so a list of orders by those shares may show them as one. An order that alternates from cell to cell is no altermagnet. For each of the 5 distinct ways to double the cell, the one that is most like this order was also run, with no atom moved from this order's own relaxed structure. The lowest of those, which alternates across the (001) planes, lies within 0.5 meV per Np of it, which is too close to rank. The energy that is given for the best other order counts the lowest of the doubled cells too.", "The splittings leave out spin–orbit coupling, and are between each band and the same band of the other spin at its k-point. A mean splitting is over a mesh of 1,009 k-points that is skewed to keep off the planes where symmetry allows no splitting. The largest splitting found in the top 1 eV of the filled states is 0.086 eV, between −0.58 and −0.50 eV from the valence top, at a point near k = (0.29, 0.29, 0.76). Bands are paired in order of energy, which understates a splitting where they cross. Here k is in the reciprocal axes of the conventional cell.", "The remaining notes are on the crystal's structure and ground state.", "An order of the f orbitals strains the crystal by up to 0.3% and shifts atoms by up to 0.06 Å, which is averaged out in the structure that is given."]}, "run_times": {"this_property": ["r²SCAN+U single point with band energies (12 atoms, 200 k-points, bands at 504 k-points, spin-polarised): 4.8 min on 16 vCPUs (Intel Xeon).", "r²SCAN+U single point, 6 runs (spin-polarised): from 58 s to 4.7 min (both of those: 24 atoms, 64 k-points) on 16 vCPUs, summing to 17 min.", "Together these used 5.7 vCPU-hours."]}}